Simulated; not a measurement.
{"formula": "BiVO4", "space_group": "I4_1/amd", "property": "barrier to an ion's migration", "of": {"ion": "Bi", "charge": 3, "mechanism": "vacancy", "path": "the easiest"}, "method": {"name": "a search for hops in the learned potential PET-MAD, which gave no path to be calculated in r²SCAN", "program": "UPET 0.3.1 and ASE 3.30", "known_error": "Ions with a charge of over 2, whose supercells err more, weren't tested against measurements, but plain r²SCAN missed 15 measured barriers of other vacancies by 0.12 eV on average."}, "notes": ["Within one search, any second potential only recalculates the energies, with no atom moved, and its figures aren't given here.", "The values leave out spin–orbit coupling.", "The remaining notes are on the crystal's structure and ground state.", "With spin–orbit coupling a gap in r²SCAN is usually too narrow, so it needn't be nearer the real one than the gap without."], "values": {"barrier_eV": null}, "structure": {"origin_choice": 2, "cell": {"a": 7.303, "c": 6.441}, "sites": [["Bi", "4a", 0, 0.75, 0.125], ["V", "4b", 0, 0.25, 0.375], ["O", "16h", 0, 0.0689, 0.2059]], "relaxed_in": "r²SCAN", "starting_structure": "a measured one from the Crystallography Open Database"}, "ground_state": {"method": "r²SCAN", "program": "dft", "energy_above_hull_meV_per_atom": 0, "magnetic_order": "none"}, "notes_on_the_results": {"notes": ["No barrier is given, since in the learned potential PET-MAD the atoms round the vacancy rearrange too far for it to be followed from site to site. That rests on structures that the potential relaxed and DFT didn't.", "The remaining notes are on the crystal's structure and ground state.", "Without spin–orbit coupling, a wide gap in r²SCAN of an oxide of Bi is typically within about 10% of the measured edge of absorption."]}, "run_times": {"this_property": ["The learned potential PET-MAD, relaxations and nudged elastic bands for a vacancy's hops, unfinished (47 atoms): 32 s on 16 vCPUs (AMD EPYC)."]}}